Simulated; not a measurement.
{"formula": "Au2TaAl", "space_group": "P4mm", "property": "Bader charges", "method": {"name": "r²SCAN, with Bader's analysis of the density", "program": "our DFT code", "known_error": "In our tests on over 100 crystals, our DFT code's and VASP's mean charges of an element differed by 0.01 e in the median, and by about 0.3 e at most, in perchlorates, where our DFT code's match a calculation with all the electrons."}, "notes": ["Sites are numbered by element in the order of the structure's list, and are given only where an element's atoms differ by 0.05 e or more.", "A Bader charge is not an oxidation state: in a salt it's usually smaller, and in an alloy it also counts how the atoms share the space.", "Our own script averages the atoms' charges, and gives any maximum of the density on a bond between two like atoms of a non-metal or metalloid to those atoms.", "Electrons between the atoms, as in an electride, count as an atom's unless the density has a maximum there.", "The values leave out spin–orbit coupling."], "structure": {"cell": {"a": 2.944, "c": 7.72}, "sites": [["Au", "1a", 0, 0, 0], ["Au", "1b", 0.5, 0.5, 0.2835], ["Ta", "1a", 0, 0, 0.537], ["Al", "1b", 0.5, 0.5, 0.7822]], "relaxed_in": "r²SCAN", "starting_structure": "a calculated one from the Alexandria database"}, "values": {"mean_charges_e": {"Au": -0.8, "Ta": 0.36, "Al": 1.24}, "charges_of_unlike_sites_e": {"Au1": -1.0, "Au2": -0.59}, "mean_basin_volumes_Å3": {"Au": 20.3, "Ta": 17.5, "Al": 8.9}}, "ground_state": {"method": "r²SCAN", "program": "our DFT code", "energy_above_hull_meV_per_atom": 35, "magnetic_order": "none"}, "run_times": {"this_property": ["Our DFT code, r²SCAN single point with Bader charges (4 atoms, 2,904 k-points): 26 s on 4 vCPUs (AMD EPYC)."]}}